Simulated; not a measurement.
{"formula": "Hf2Ga3", "space_group": "P4/m", "property": "relaxed structure and formation energy", "method": {"name": "r²SCAN", "program": "dft", "known_error": "On alloys and other crystals with few anions or none in our tests, it missed measured formation enthalpies by 0.05 eV per atom and volumes by 1.5% on average. Its competing phases and elements may have used any of our builds. Put on one zero, their energies agreed within 0.13 meV per atom in nine of ten, but about one magnetic run in fifty ended in another state."}, "notes": ["A learned potential took the relaxation's first steps, and DFT finished it. No distortion of lower symmetry was looked for, except any that an order of spins or orbitals brings, so the crystal may be unstable against one.", "The values with spin–orbit coupling rest on a further run, with no atom moved. All the others leave it out.", "The hull is built from a list of measured and predicted phases of these elements, in the same method. Most of those were relaxed by a learned potential and then loosely by DFT, which in a few left the potential's cell as it was.", "In our tests the cohesive energies of 22 transition metals missed by 0.4 eV per atom on average, and a compound carries its elements' errors in proportion.", "The states at the Fermi level are averaged over about 0.1 eV.", "A label such as Ga1 counts that element's sites, in the structure's order.", "The formation energy is relative to hcp Hf and α-Ga."], "structure": {"cell": {"a": 6.551, "c": 4.119}, "sites": [["Hf", "4j", 0.1946, 0.367, 0], ["Ga", "1a", 0, 0, 0], ["Ga", "1d", 0.5, 0.5, 0.5], ["Ga", "4k", 0.1034, 0.6795, 0.5]], "relaxed_in": "r²SCAN", "before_relaxation": {"source": "a calculated one from the Alexandria database", "space_group": "P4/m", "cell": {"a": 6.601, "c": 4.141}, "sites": [["Hf", "4j", 0.195, 0.3686, 0], ["Ga", "1a", 0, 0, 0], ["Ga", "1d", 0.5, 0.5, 0.5], ["Ga", "4k", 0.1031, 0.6812, 0.5]]}}, "values": {"formation_energy_eV_per_atom": -0.493, "energy_above_hull_meV_per_atom": 67, "cohesive_energy_eV_per_atom": 4.74, "band_gap_eV": 0.0, "states_at_fermi_level_per_eV_per_atom": 0.45, "unenhanced_sommerfeld_coefficient_mJ_per_K2_per_mol_of_atoms": 1.07, "density_g_per_cm3": 10.63, "volume_Å3_per_atom": 17.68, "magnetic_order": "none", "formation_energy_with_spin_orbit_eV_per_atom": -0.492, "band_gap_with_spin_orbit_eV": 0.0, "states_at_fermi_level_with_spin_orbit_per_eV_per_atom": 0.46, "dimensions_of_bonding": 3, "is_polar": false, "nearest_neighbours_Å": {"Ga–Ga": 2.71, "Hf–Ga": 2.72}, "neighbours": {"Hf": "9 Ga at 2.72 to 3.00 Å and 3 Hf at 3.09 Å [cuboctahedron]", "Ga1": "4 Hf at 2.72 Å and 8 Ga at 3.02 Å [cuboctahedron]", "Ga2": "4 Ga at 2.85 Å and 8 Hf at 3.00 Å [cuboctahedron]", "Ga3": "6 Ga at 2.71 to 3.12 Å and 6 Hf (2 at 2.81, 2 at 2.85 and 2 at 2.96 Å) [cuboctahedron]"}, "lowest_mixture_of_other_formulas": [{"formula": "HfGa2", "space_group": "I4_1/amd", "share_of_atoms": 0.6, "formation_energy_eV_per_atom": -0.501, "structure_is_from": "the Materials Project"}, {"formula": "HfGa", "space_group": "I4_1/amd", "share_of_atoms": 0.4, "formation_energy_eV_per_atom": -0.604, "structure_is_by_analogy": true}], "energy_above_that_mixture_meV_per_atom": 49}, "measured": ["Measured on Hf2Ga3 (Fdd2): volume 17.53 Å³/atom (diffraction)."], "notes_on_the_results": {"notes": ["The crystal lies 67 meV per atom above another structure of this formula, a measured one (COD 1522706) in space group Fdd2. That structure has a formation energy of −0.561 eV per atom and 17.4 Å³ per atom, and is listed with 10 atoms in its primitive cell. On its own mesh of k-points, that structure's gap is zero in r²SCAN.", "The HfGa in the mixture lies 29 meV per atom below a measured form, which is in space group Pbcm (COD 1522450).", "The relaxed crystal is itself among the listed phases, one built by analogy with a form of Ti₂Ga₃.", "No lower state came from starting with parallel spins."]}, "run_times": {"relaxation_and_ground_state": ["The learned potential PET-MAD, first guess at the structure, which DFT may not use (10 atoms): 13 s on 4 vCPUs (AMD EPYC).", "r²SCAN single point, 5 runs (10 atoms): from 6 s (180 k-points, light settings) to 29 s (180 k-points, spin-polarised, light settings) on 4 vCPUs, summing to 94 s.", "r²SCAN relaxation (10 atoms, 192 k-points, 5 steps): 9 s on 16 vCPUs (Intel Xeon).", "r²SCAN single point with band energies (10 atoms, 250 k-points, bands at 176 k-points): 20 s on 16 vCPUs (Intel Xeon).", "r²SCAN single point with density of states (10 atoms, 128 k-points, 1,024-point k-mesh for the density of states): 15 s on 16 vCPUs (Intel Xeon).", "r²SCAN+SOC single point with density of states (10 atoms, 128 k-points, 1,024-point k-mesh for the density of states): 20 s on 16 vCPUs (AMD EPYC).", "Together these used 24 vCPU-minutes."]}}